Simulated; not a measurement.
{"formula": "CuInHfS4", "space_group": "Imma", "property": "point defect", "of": {"defect": "Cu vacancy"}, "method": {"name": "HSE06 supercell at one k-point, with the atoms held where r²SCAN left them after a search in PBEsol, and corrected for its size", "program": "VASP 6.6.1, with our DFT code for the band gap and the permittivities, and pydefect 0.10.1 for the correction"}, "notes": ["A shallow level's depth isn't the hybrid's own, since the model takes its mass and permittivity from the study in r²SCAN.", "The remaining notes are on the crystal's structure and ground state.", "r²SCAN puts Cu's and Ag's filled d levels too high, so such a compound's gap is typically 0.6 to 1.1 eV too narrow, and can close."], "caution": "Some of these results are doubtful; see the notes after them.", "values": {"host_band_gap_eV": 1.3, "stable_charges": [0, -1], "transition_levels": [{"charges": "0/-1", "above_valence_band_eV": 0.02, "below_conduction_band_eV": 1.28, "kind": "shallow acceptor"}]}, "structure": {"cell": {"a": 7.321, "b": 7.398, "c": 10.643}, "sites": [["Cu", "4e", 0, 0.25, 0.6203], ["In", "4a", 0, 0, 0], ["Hf", "4c", 0.25, 0.25, 0.25], ["S", "8h", 0, 0.0093, 0.2546], ["S", "8i", 0.2469, 0.25, 0.0085]], "relaxed_in": "r²SCAN", "starting_structure": "a calculated one from the Alexandria database"}, "ground_state": {"method": "r²SCAN", "program": "our DFT code", "energy_above_hull_meV_per_atom": 26, "magnetic_order": "none"}, "notes_on_the_results": {"notes": ["Charges from +1 to −1 were calculated, in a supercell of 56 atoms whose images lie 10.4 Å apart. There, at one mean-value k-point, away from Γ, VASP relaxed seven defect structures with PBEsol, and then, with r²SCAN, the best at each charge that the defect held. A relaxation stops, often at its first step in the second functional, once it is predicted to gain under 4 meV more in the first or 8 meV in the second, and that gain is counted. One that runs out of steps may have up to 50 meV left. The size correction (after Kumagai and Oba) uses a static permittivity of 16 to 31 by axis, from our DFT code's perturbation theory with r²SCAN. That functional gives this crystal a direct gap of only 0.54 eV, so the permittivity is a rough one, from a coarse k-mesh that avoids the points of high symmetry.", "VASP then ran HSE06 on two of the defect's structures and on the perfect cell, with the atoms held. Those are the states that were stable in r²SCAN or might become so, and the hybrid hasn't tested any other charge. The valence-band top is the perfect cell's highest level, moved by r²SCAN's step from its k-point to the true top, and the gap of 1.3 eV is HSE06's by our DFT code. These values leave out spin–orbit coupling, which hardly changes the ground state's gap.", "As the Fermi level rises through the gap, the defect's charge goes from 0 to −1. (0/−1) is shallow: no deeper state of its hole was found, and a hydrogen-like model with a calculated band mass of 0.61 free-electron masses binds it by roughly 0.018 eV. No positive state was found to be stable in the gap.", "Counting from the valence-band top, the study from r²SCAN's energies, in the same gap, has (0/−1) shallow, about 0.018 eV from the valence-band top by a hydrogen-like model.", "At a charge of −1, its 4 nearest S (at first 2.31 to 2.34 Å away) move about 0.05 Å outwards.", "In HSE06 some of the charge is in a band at a charge of 0, so that state is left out.", "These further numbers aren't settled. A state at a charge of 0 isn't counted, since some of the charge is in a band. If it is counted, then by HSE06's own states, at 0 and −1, (0/−1) lies 0.04 eV above the valence-band top. The energy of so spread a hole depends on the cell. At its one k-point, the perfect crystal's highest filled level lies 0.15 eV below the valence-band top, and the hole gains up to 0.11 eV by exchange with itself."], "on_the_method": {"known_error": "This sort of defect wasn't checked systematically, but donors' levels deeper than 0.1 eV were 0.3 eV from measured ones on average, and anion vacancies' 0.5 eV."}}, "run_times": {"this_property": ["Our DFT code, r²SCAN single point (14 atoms, 45 k-points): 16 s on 4 vCPUs (Intel Xeon).", "Our DFT code, HSE06 single point (14 atoms, 4×4×4 k-mesh): 1.7 min on 16 vCPUs (Intel Xeon).", "Our DFT code, r²SCAN single point with band energies (14 atoms, 4×4×4 k-mesh, bands at 4 k-points): 14 s on 4 vCPUs (Intel Xeon).", "Our DFT code, r²SCAN DFPT permittivity and Born charges with their ground state (14 atoms, 3×3×3 k-mesh): 4.8 min on 16 vCPUs (Intel Xeon).", "Our DFT code, r²SCAN DFPT Γ-point phonons with their ground state (14 atoms, 3×3×3 k-mesh): 13 min on 16 vCPUs (Intel Xeon).", "pydefect, finite-size charge corrections, 7 runs: 2 to 3 s each on 4 vCPUs, summing to 17 s.", "Its runs, timed or not, include those on the perfect crystal, and the semilocal search for the defect's structures."]}}